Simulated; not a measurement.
{"formula": "Sr2LuSbO6", "space_group": "R-3", "property": "effective masses", "method": {"name": "r²SCAN without spin–orbit coupling or phonons, as the bare bands' conductivity masses, averaged over each edge's carriers at 300 K", "program": "The DFT code and BoltzTraP2 26.3.1", "known_error": "In our tests against HSE06 with spin–orbit coupling, r²SCAN's mean masses were 8% off for the electrons of 12 semiconductors and 13% off for the holes of nine, which were mostly too light."}, "notes": ["A carrier's mass is the harmonic mean over directions.", "The distance to the next band is the least at one k-point, among the states within 0.1 eV of the edge.", "r²SCAN puts lutetium's filled 4f level too high, so it may form the valence top here or mix into it, where a real crystal's doesn't.", "Coordinates of k are in the reciprocal axes of the conventional cell.", "The remaining notes are on the crystal's structure and ground state.", "The gap in r²SCAN is typically 20 to 30% too narrow, by our tests.", "With spin–orbit coupling a gap in r²SCAN is usually too narrow, so it needn't be nearer the real one than the gap without."], "structure": {"cell": {"a": 5.82, "c": 14.072}, "sites": [["Sr", "6c", 0, 0, 0.2524], ["Lu", "3a", 0, 0, 0], ["Sb", "3b", 0, 0, 0.5], ["O", "18f", 0.0187, 0.4458, 0.2473]], "relaxed_in": "r²SCAN", "starting_structure": "a calculated one, made by putting other elements into a structure from the Materials Project or the Crystallography Open Database and relaxing it with the learned potential PET-OMat"}, "values": {"electron_mass_mₑ": 0.41, "electron_masses_by_direction_mₑ": {"in the ab plane": 0.42, "along c": 0.39}, "electron_density_of_states_mass_mₑ": 0.4, "effective_density_of_conduction_states_at_300_K_per_cm3": 6.3e+18, "conduction_bottom_at": "Γ", "distance_to_the_next_conduction_band_eV": 2.0, "hole_mass_mₑ": 1.7, "hole_masses_by_direction_mₑ": {"in the ab plane": 2.0, "along c": 1.4}, "hole_density_of_states_mass_mₑ": 4.6, "effective_density_of_valence_states_at_300_K_per_cm3": 2.5e+20, "valence_top_at": "zone-boundary point k = (0.5, 0, 0.5)", "distance_to_the_next_valence_band_eV": 0.07}, "ground_state": {"method": "r²SCAN", "program": "dft", "energy_above_hull_meV_per_atom": 0, "magnetic_order": "none"}, "run_times": {"this_property": ["r²SCAN single point with band energies, 2 runs (10 atoms, 4×4×4 k-mesh): 7 s (bands at 38 k-points) and 8 s (bands at 60 k-points) on 4 vCPUs (AMD EPYC).", "r²SCAN single point with band energies, 4 runs (10 atoms, 4×4×4 k-mesh): from 6 s (bands at 291 k-points) to 10 s (bands at 261 k-points) on 16 vCPUs, summing to 30 s.", "BoltzTraP2, band interpolation and Boltzmann transport (10 atoms, 7 bands, 610 irreducible k-points): 41 s on 4 vCPUs (AMD EPYC).", "Together these used 12 vCPU-minutes."]}}